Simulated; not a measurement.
{"formula": "Ca2AuP", "space_group": "Amm2", "property": "orbital make-up of the electronic states", "method": {"name": "r²SCAN, with Löwdin's projections of the states", "program": "our DFT code", "known_error": "In our tests on 61 crystals, our DFT code and VASP agreed within 0.05 eV on a centre and 1 point on a share nine times in ten, but another choice of orbitals often changes a share by 10 to 60% of itself, and typically moves a centre by 0.1 eV, or by 0.3 for an early metal's d and 0.7 for a metal's p."}, "notes": ["Our DFT code projects the states on free atoms' orbitals, made orthogonal by Löwdin's method, and our own script averages over energy, so counts and shares are approximate.", "A shell's centre is the mean energy of the middle 80% of its filled states, over all its element's atoms, and its marks are the means around their 10% and 90% points. Its count includes its share of the bonds, so a formally empty shell has one too.", "Energies are from the Fermi level, and states are counted down to −12 eV, or −17 for P 3p. A shell may have gaps between its marks, so its centre is a mean and needn't be a level. Weight in a distant band can pull a mark far out, and the centre too.", "Densities of states are of both spins, and are converged to about 5%, except beside narrow peaks and in dips. Those at the Fermi level are averaged over about 0.1 eV, so beside a steep edge they take in its tail.", "The rest of the states lies in shells that aren't named, such as most elements' outer s, or in no orbital, as between the atoms. Most metals' empty p shells aren't projected on, so their neighbours' counts and shares take in part of that weight.", "The empty d shell of Ca is projected on for the shares, and not for the counts.", "The d shell of Ca is wide enough to take in part of the neighbours' states, so its weight at the Fermi level can be too high.", "These states are calculated without spin–orbit coupling, which would split Au 5d."], "caution": "The crystal's structure or ground state is in some doubt; see the notes after the results.", "structure": {"cell": {"a": 4.292, "b": 4.029, "c": 10.907}, "sites": [["Ca", "2a", 0, 0, 0], ["Ca", "2b", 0.5, 0, 0.278], ["Au", "2a", 0, 0, 0.7185], ["P", "2b", 0.5, 0, 0.5548]], "relaxed_in": "r²SCAN", "starting_structure": "a calculated one from the Alexandria database"}, "values": {"filled_shells": {"Au 5d": {"electrons_per_atom": 9.8, "centre_eV": -4.55, "lower_mark_eV": -4.9, "upper_mark_eV": -3.7}, "P 3p": {"electrons_per_atom": 4.8, "centre_eV": -1.84, "lower_mark_eV": -4.7, "upper_mark_eV": -0.5}}, "states_at_the_fermi_level_per_eV_per_atom": 0.13, "mean_states_per_eV_per_atom_in_ranges_from_the_fermi_level": {"−1.5 to 0 eV": 0.61, "−0.3 to 0 eV": 0.15, "0 to 0.3 eV": 0.25, "0 to 1.5 eV": 0.19}, "shares_at_the_fermi_level_percent": {"Ca 3d": 42, "P 3p": 20, "Au 5d": 2, "the rest": 36}, "states_at_the_fermi_level_per_eV_per_atom_of_its_element": {"Ca 3d": 0.11, "Au 5d": 0.009, "P 3p": 0.11}}, "ground_state": {"method": "r²SCAN", "program": "our DFT code", "energy_above_hull_meV_per_atom": 69, "magnetic_order": "none"}, "notes_on_the_results": {"notes": ["Within 1.5 eV of the Fermi level the density of states, per eV and atom and averaged over about 0.1 eV, is highest (1.25) at −0.65 eV. It stays above half of that from −1.08 to −0.43 eV. Within 1.5 eV of the Fermi level it is lowest (0.099) at −0.05 eV.", "The remaining notes are on the crystal's structure and ground state.", "Another structure of this formula, one from Alexandria in space group P2_1/m, lies 47 meV per atom below the crystal.", "The ground state's bands, in r²SCAN, touch or overlap only slightly, and that functional can close a real gap."]}, "run_times": {"this_property": ["Our DFT code, r²SCAN single point with density of states, 2 runs (4 atoms, 648 k-points, 4,335-point k-mesh for the density of states): 7 to 23 s each on 16 vCPUs.", "Of these, the runs added for the analysis of the shells (methods run: r²SCAN) used 6.1 vCPU-minutes.", "Of these, the runs added for the analysis of the Fermi level (methods run: r²SCAN) used 1.9 vCPU-minutes.", "A calculation may also rest on runs that weren't added for it."]}}